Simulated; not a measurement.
{"formula": "Hf6CuBi2", "space_group": "P-62m", "property": "plasma frequency and Fermi velocity", "method": {"name": "r²SCAN", "program": "The DFT code and BoltzTraP2 26.3.1", "known_error": "In our tests on 28 metals, its plasma frequencies missed the measured ones by 13% in the median and were mostly too high, most of all in the magnets Fe and FeSn, at 1.7 and 2.6 times the measured."}, "notes": ["BoltzTraP2 interpolated the bands from 108 irreducible k-points. The sums over the Fermi surface are at 300 K, without spin–orbit coupling. The plasma frequency is Drude's, unscreened. All electrons are taken to have one mean free path λ, which isn't calculated. Correlations that make electrons heavier are left out."], "values": {"plasma_frequency_eV": 2.96, "rms_fermi_velocity_1e5_m_per_s": 3.41, "resistivity_times_mean_free_path_1e-16_ohm_m2": 19.6, "lowest_plasma_frequency_eV": 1.65, "highest_plasma_frequency_eV": 4.56, "resistivity_times_mean_free_path_along_best_axis_1e-16_ohm_m2": 8.44, "resistivity_times_mean_free_path_along_worst_axis_1e-16_ohm_m2": 57.2}, "structure": {"cell": {"a": 7.711, "c": 3.773}, "sites": [["Hf", "3f", 0.3913, 0, 0], ["Hf", "3g", 0.765, 0, 0.5], ["Cu", "1a", 0, 0, 0], ["Bi", "2d", "1/3", "2/3", 0.5]], "relaxed_in": "r²SCAN", "starting_structure": "a calculated one from the Open Quantum Materials Database"}, "ground_state": {"method": "r²SCAN", "program": "dft", "energy_above_hull_meV_per_atom": 0, "magnetic_order": "none"}, "notes_on_the_results": {"notes": ["The plasma frequency is 1.65 eV in the ab plane and 4.56 along c, with a root mean square of 2.96. On their own k-mesh, these sums have 0.62 states per eV and atom at the Fermi level.", "The resistivity times λ is 57.2 × 10⁻¹⁶ Ω m² in the ab plane and 8.44 along c, with a harmonic mean of 19.6."]}, "run_times": {"this_property": ["r²SCAN single point with band energies, 2 runs (9 atoms, 275 k-points): 32 s (bands at 49 k-points) and 48 s (bands at 108 k-points) on 4 vCPUs (AMD EPYC).", "r²SCAN single point with band energies (9 atoms, 275 k-points, bands at 320 k-points): 34 s on 16 vCPUs (AMD EPYC).", "BoltzTraP2, band interpolation and Boltzmann transport, 2 runs (9 atoms, 8 bands): 3 s (49 irreducible k-points) and 3 s (108 irreducible k-points) on 4 vCPUs (AMD EPYC).", "Together these used 15 vCPU-minutes."]}}